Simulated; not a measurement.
{"formula": "KCePdSe3", "space_group": "P2_1/m", "property": "orbital make-up of the electronic states", "method": {"name": "r²SCAN+rVV10, with Löwdin's projections of the states", "program": "our DFT code", "known_error": "In our tests on 61 crystals, our DFT code and VASP agreed within 0.05 eV on a centre and 1 point on a share nine times in ten, but another choice of orbitals often changes a share by 10 to 60% of itself, and typically moves a centre by 0.1 eV, or by 0.3 for an early metal's d and 0.7 for a metal's p."}, "notes": ["Our DFT code projects the states on free atoms' orbitals, made orthogonal by Löwdin's method, and our own script averages over energy, so counts and shares are approximate.", "A shell's centre is the mean energy of the middle 80% of its filled states, over all its element's atoms, and its marks are the means around their 10% and 90% points. Its count includes its share of the bonds, so a formally empty shell has one too.", "Energies are from the Fermi level, and states are counted down to −12 eV, or −17 for K 3p, Ce 5d and Se 4p. A shell may have gaps between its marks, so its centre is a mean and needn't be a level. Weight in a distant band can pull a mark far out, and the centre too.", "Densities of states are of both spins, and are converged to about 5%, except beside narrow peaks and in dips. Those at the Fermi level are averaged over about 0.1 eV, so beside a steep edge they take in its tail.", "The empty d shell of K isn't projected on, though those of Ca, Sr and Ba are. So the other atoms' figures take in part of that weight, and can read up to about a fifth higher than they would beside one of those three.", "The rest of the states lies in shells that aren't named, such as most elements' outer s, or in no orbital, as between the atoms. Most metals' empty p shells aren't projected on, so their neighbours' counts and shares take in part of that weight.", "The d shell of Ce is wide enough to take in part of the neighbours' states, so its weight in the filled states and at the Fermi level can be too high.", "These states are calculated without spin–orbit coupling, which would split Ce 4f and Se 4p.", "The remaining notes are on the crystal's structure and ground state.", "r²SCAN leaves the 4f electron of trivalent Ce at the Fermi level, which can make an insulator a metal. A partly filled 4f shell has several states in r²SCAN, and a calculation can end in one that is up to 0.1 eV per atom above the lowest."], "structure": {"cell": {"a": 8.736, "b": 4.23, "c": 9.443, "beta": 106.29}, "sites": [["K", "2e", 0.2025, 0.25, 0.2417], ["Ce", "2e", 0.6888, 0.25, 0.1584], ["Pd", "2e", 0.0904, 0.25, 0.5773], ["Se", "2e", 0.1068, 0.25, 0.8663], ["Se", "2e", 0.5406, 0.25, 0.84], ["Se", "2e", 0.786, 0.25, 0.4724]], "relaxed_in": "r²SCAN+rVV10", "starting_structure": "a calculated one from the Alexandria database"}, "values": {"filled_shells": {"K 3p": {"electrons_per_atom": 6.0, "centre_eV": -13.87, "lower_mark_eV": -14.0, "upper_mark_eV": -13.6}, "Ce 5d": {"electrons_per_atom": 2.2, "centre_eV": null, "lower_mark_eV": null, "upper_mark_eV": -1.3}, "Ce 4f": {"electrons_per_atom": 1.0, "centre_eV": -1.12, "lower_mark_eV": -2.4, "upper_mark_eV": -0.3}, "Pd 4d": {"electrons_per_atom": 9.1, "centre_eV": -2.69, "lower_mark_eV": -4.6, "upper_mark_eV": -0.7}, "Se 4p": {"electrons_per_atom": 4.5, "centre_eV": -2.6, "lower_mark_eV": -4.5, "upper_mark_eV": -0.9}}, "states_at_the_fermi_level_per_eV_per_atom": 0.26, "mean_states_per_eV_per_atom_in_ranges_from_the_fermi_level": {"−1.5 to 0 eV": 0.66, "−0.3 to 0 eV": 0.4, "0 to 0.3 eV": 0.37, "0 to 1.5 eV": 1.67}, "shares_at_the_fermi_level_percent": {"Se 4p": 35, "Pd 4d": 33, "Ce 4f": 24, "Ce 5d": 3, "the rest": 4}, "states_at_the_fermi_level_per_eV_per_atom_of_its_element": {"Ce 5d": 0.052, "Ce 4f": 0.38, "Pd 4d": 0.52, "Se 4p": 0.19}}, "ground_state": {"method": "r²SCAN+rVV10", "program": "our DFT code", "energy_above_hull_meV_per_atom": 100, "magnetic_order": "none"}, "notes_on_the_results": {"notes": ["Part of Ce 5d lies far down, among the s bands, which pull its lower mark down to −11.3 eV, and can pull its centre too, which comes out at −3.50 eV, so neither is given as a value.", "Within 1.5 eV of the Fermi level the density of states, per eV and atom and averaged over about 0.1 eV, is highest (4.48) at +0.50 eV. It stays above half of that from +0.33 to +0.88 eV. Within 1.5 eV of the Fermi level it is lowest (0.000) at the upper end of that range."]}, "run_times": {"this_property": ["Our DFT code, r²SCAN+rVV10 single point with density of states (12 atoms, 180 k-points, 1,024-point k-mesh for the density of states): 1.9 min on 16 vCPUs (Intel Xeon)."]}}